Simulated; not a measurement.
{"material": "amorphous Si₈₁La₁₀B₉ oxynitride with 77% N", "family": "silicate glasses and oxynitrides", "design": {"base": "Si", "second": "La", "second_percent": 10, "third": "B", "third_percent": 9, "fourth": null, "fourth_percent": 0, "nitrogen": 77}, "nominal_atomic_percent": {"B": 3.79, "La": 4.21, "N": 44.59, "O": 13.32, "Si": 34.1}, "method": "One cell of this glass, which learned potentials quenched from the melt and DFT then relaxed. One cell's values scatter about the glass's. Springs kept the hot anions from pairing. So fast a quench leaves more disorder than a real glass has, and the composition may really crystallise or unmix. VASP then calculated the cells in r²SCAN+rVV10 at one k-point, without spin. A cell counts as relaxed if no force is over 0.15 eV/Å. A learned potential proposes how the ions follow a strain or a field, and directions in which it slides are pinned. That can leave one cell's modulus a fifth too high. The moduli are Voigt's averages, an upper bound. Neighbours are counted within 1.32 times the cation's usual distance to its three nearest anions, and their means are over the cations. The mean bond length averages each kind of bond's median. The formation energy is from the elements' crystals and molecules, whose runs had their own cutoff and k-meshes, with no correction. The electrons' responses are plain r²SCAN's. The spectrum is of independent electrons on a finer mesh, with the empty bands raised by HSE06's shift. Tauc's line is fitted where α is 30,000 to 200,000 per cm, and no gap is given where it ends well below the cells' lowest transitions. The index is at 633 nm, from ε∞ in a finite field, with that spectrum's dispersion.", "check_against_measurements": {"summary": "Against measurements on dense films and bulk glasses of oxides and oxynitrides, this method's mean error, and its root-mean-square error in a change, were: density 1% low and 5% (45 cases); Young's modulus 18% low and 21% (29 cases); index 1% high and 3% (34 cases); dielectric constant κ 3% low and 37% (76 cases); Tauc gap 13% low and 23% (31 cases, and 1 with no value). Over amorphous materials of all sorts, they were 1% high and 2% for 50 bond lengths, and 1% high and 13% for 53 coordination numbers. No formation energy or thermal conductivity was compared.", "properties": {"density": {"bar": "met", "least_change_taken_as_resolved": "12%"}, "Young's modulus": {"bar": "missed, with an error in a change of 21% (23% among films), against a bar of 11% and 64% for predicting no change", "least_change_taken_as_resolved": "26%"}, "refractive index": {"bar": "missed, with an error in a change of 4.1% among films, against a bar of 3.5% and 19% for predicting no change", "least_change_taken_as_resolved": "7%"}, "dielectric constant κ": {"bar": "missed, with an error in a change of 37% (45% among films), against a bar of 15% and 90% for predicting no change", "least_change_taken_as_resolved": "45%"}, "Tauc gap": {"bar": "missed, with an error in a change of 23%, against a bar of 9% and 39% for predicting no change", "least_change_taken_as_resolved": "26%"}, "mean bond length": {"bar": "missed, with an error in a change of 2.7% among films, against a bar of 2% and 22% for predicting no change", "least_change_taken_as_resolved": "4%"}, "mean coordination number": {"bar": "missed, with an error in a change of 13% (15% among films), against a bar of 10% and 69% for predicting no change", "least_change_taken_as_resolved": "17%"}}}, "atoms_in_the_cell": {"B": 4, "La": 4, "N": 44, "O": 14, "Si": 34}, "density_g_per_cm3": 3.251, "youngs_modulus_gpa": 176.041, "mean_coordination": 4.119, "mean_bond_length_angstrom": 1.854, "formation_energy_ev_per_atom": -1.52, "bulk_modulus_gpa": 121.513, "shear_modulus_gpa": 69.938, "failures": [], "structure_from_the_learned_potential": {"cubic_cell_side_angstrom": 10.7, "positions_angstrom": {"B": [[5.346, 4.655, 7.082], [3.647, 6.467, 4.381], [6.833, 7.555, 3.887], [5.209, 4.364, 4.578]], "La": [[4.761, 3.429, 10.064], [6.708, 10.054, 8.847], [4.36, 7.331, 1.47], [1.098, 1.076, 7.001]], "N": [[9.813, 0.676, 5.689], [4.383, 9.763, 9.113], [8.181, 4.1, 3.044], [9.273, 3.402, 0.534], [8.188, 1.61, 3.528], [0.238, 3.021, 3.029], [2.892, 7.539, 4.294], [4.149, 7.554, 7.494], [1.448, 3.259, 6.063], [8.948, 8.563, 6.109], [0.777, 6.333, 10.139], [8.271, 7.045, 3.681], [5.645, 9.724, 6.498], [9.277, 9.722, 3.488], [7.117, 10.46, 1.81], [8.279, 1.339, 9.364], [0.596, 9.277, 0.092], [0.387, 7.744, 3.204], [6.546, 8.177, 10.671], [0.628, 9.045, 5.643], [0.342, 1.392, 9.988], [10.384, 7.702, 8.365], [6.123, 8.101, 2.796], [3.447, 9.635, 1.049], [4.471, 5.469, 4.2], [5.559, 3.244, 3.685], [4.456, 0.767, 2.723], [5.017, 5.113, 8.236], [2.921, 10.238, 6.835], [4.577, 1.505, 5.487], [1.876, 3.544, 0.614], [6.433, 7.363, 5.274], [2.79, 2.727, 3.458], [6.909, 3.714, 9.909], [8.689, 5.981, 9.752], [9.992, 5.516, 2.134], [10.53, 4.808, 7.839], [9.596, 3.449, 5.417], [8.697, 8.171, 1.292], [3.437, 5.804, 10.185], [5.853, 2.045, 8.038], [7.369, 5.71, 1.137], [9.639, 0.697, 1.212], [5.64, 4.007, 5.948]], "O": [[5.285, 0.736, 0.091], [6.492, 2.28, 1.592], [8.145, 3.558, 7.646], [0.884, 5.267, 4.313], [7.346, 1.832, 5.884], [2.092, 8.394, 8.726], [2.398, 5.532, 7.596], [2.979, 1.298, 10.042], [6.919, 7.683, 7.615], [1.939, 3.138, 8.612], [8.594, 5.87, 6.434], [2.157, 9.981, 3.592], [1.688, 0.937, 1.663], [1.997, 5.921, 1.854]], "Si": [[9.429, 8.127, 2.84], [1.964, 5.376, 0.272], [0.401, 0.112, 0.541], [8.605, 0.303, 2.516], [0.691, 6.089, 2.897], [7.817, 7.265, 6.266], [7.349, 2.598, 8.716], [8.783, 1.91, 5.138], [10.213, 6.051, 9.003], [8.073, 4.591, 10.667], [8.295, 5.732, 2.593], [1.713, 2.369, 10.046], [2.984, 10.611, 2.33], [5.879, 2.295, 6.364], [9.191, 4.389, 6.793], [9.372, 1.784, 10.556], [10.424, 8.225, 6.815], [5.807, 0.799, 1.636], [7.046, 8.793, 1.521], [7.067, 2.86, 3.022], [1.43, 4.248, 7.432], [1.724, 2.661, 2.24], [0.509, 3.697, 4.688], [3.88, 10.599, 10.415], [1.589, 8.548, 4.201], [3.387, 9.032, 8.003], [4.262, 2.104, 3.83], [3.684, 6.13, 8.451], [0.861, 8.078, 9.725], [9.703, 9.818, 5.124], [5.572, 8.041, 6.635], [4.367, 10.694, 6.188], [7.891, 7.081, 0.16], [9.682, 3.808, 2.17]]}}, "structure_relaxed_by_dft": {"cubic_cell_side_angstrom": 10.694, "positions_angstrom": {"B": [[5.352, 4.656, 7.085], [3.656, 6.472, 4.377], [6.831, 7.56, 3.879], [5.214, 4.366, 4.579]], "La": [[4.721, 3.408, 10.017], [6.699, 10.075, 8.832], [4.314, 7.328, 1.503], [1.087, 1.079, 7.011]], "N": [[9.822, 0.683, 5.69], [4.375, 9.795, 9.082], [8.161, 4.106, 3.046], [9.257, 3.398, 0.535], [8.198, 1.617, 3.526], [0.223, 3.007, 3.039], [2.928, 7.564, 4.222], [4.164, 7.541, 7.47], [1.455, 3.256, 6.069], [8.934, 8.607, 6.148], [0.759, 6.299, 10.172], [8.275, 7.06, 3.67], [5.624, 9.721, 6.479], [9.275, 9.723, 3.478], [7.107, 10.462, 1.81], [8.278, 1.351, 9.321], [0.634, 9.282, 0.057], [0.399, 7.744, 3.172], [6.544, 8.195, 10.655], [0.625, 9.0, 5.603], [0.332, 1.399, 9.971], [10.447, 7.675, 8.357], [6.123, 8.096, 2.781], [3.44, 9.633, 1.046], [4.481, 5.474, 4.184], [5.543, 3.237, 3.694], [4.442, 0.783, 2.71], [5.003, 5.114, 8.235], [2.888, 10.197, 6.848], [4.553, 1.498, 5.492], [1.875, 3.53, 0.626], [6.442, 7.352, 5.264], [2.76, 2.718, 3.481], [6.885, 3.693, 9.92], [8.671, 5.978, 9.74], [9.99, 5.502, 2.148], [10.526, 4.77, 7.858], [9.59, 3.451, 5.425], [8.698, 8.179, 1.273], [3.433, 5.782, 10.194], [5.835, 2.054, 8.031], [7.365, 5.717, 1.138], [9.62, 0.682, 1.188], [5.644, 4.013, 5.944]], "O": [[5.277, 0.737, 0.088], [6.496, 2.284, 1.599], [8.089, 3.619, 7.636], [0.892, 5.269, 4.322], [7.337, 1.826, 5.883], [2.214, 8.243, 8.832], [2.385, 5.539, 7.597], [2.973, 1.3, 10.042], [6.923, 7.679, 7.61], [1.962, 3.149, 8.621], [8.68, 5.924, 6.435], [2.14, 9.996, 3.579], [1.666, 0.931, 1.657], [2.012, 5.891, 1.871]], "Si": [[9.432, 8.132, 2.822], [1.963, 5.354, 0.284], [0.394, 0.117, 0.522], [8.596, 0.306, 2.51], [0.696, 6.084, 2.901], [7.833, 7.286, 6.257], [7.332, 2.615, 8.7], [8.781, 1.912, 5.142], [10.205, 6.033, 9.01], [8.046, 4.587, 10.661], [8.294, 5.732, 2.598], [1.705, 2.366, 10.043], [2.978, 10.612, 2.321], [5.863, 2.298, 6.357], [9.19, 4.4, 6.794], [9.352, 1.789, 10.536], [10.429, 8.186, 6.794], [5.802, 0.811, 1.633], [7.041, 8.801, 1.509], [7.059, 2.859, 3.035], [1.434, 4.244, 7.433], [1.705, 2.654, 2.249], [0.521, 3.691, 4.691], [3.872, 10.59, 10.404], [1.597, 8.548, 4.178], [3.394, 8.997, 8.008], [4.244, 2.099, 3.839], [3.674, 6.137, 8.451], [0.888, 8.032, 9.729], [9.701, 9.815, 5.118], [5.579, 8.035, 6.622], [4.331, 10.678, 6.19], [7.875, 7.084, 0.149], [9.664, 3.795, 2.177]]}}, "run_times": ["melt and quench on the learned potential PET-MAD-S 1.6 (with VASP's single points, to correct its pressure), 6 runs (100 to 102 atoms): 3,301 to 5,207 s each on 4 vCPUs (AMD EPYC, Intel Xeon).", "r²SCAN+rVV10 relaxation in VASP, 6 runs (100 to 102 atoms): 283 to 1,600 s each on 16 vCPUs (AMD EPYC).", "r²SCAN response to a field in VASP, 4 runs (100 to 102 atoms): 925 to 1,913 s each on 16 vCPUs (AMD EPYC, Intel Xeon).", "r²SCAN+rVV10 force constants in VASP, 4 runs (100 to 102 atoms): 464 to 553 s each on 16 vCPUs (AMD EPYC, Intel Xeon).", "r²SCAN+rVV10 elastic constants in VASP, 6 runs (100 to 102 atoms): 576 to 1,379 s each on 16 vCPUs (AMD EPYC, Intel Xeon).", "HSE06 levels in VASP, 4 runs (100 to 102 atoms): 123 to 154 s each on 16 vCPUs (AMD EPYC).", "r²SCAN optical spectrum in VASP, 4 runs (100 to 102 atoms): 387 to 840 s each on 16 vCPUs (AMD EPYC, Intel Xeon)."]}